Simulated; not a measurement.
{"formula": "MnPSe3", "space_group": "R-3", "property": "effective masses", "method": {"name": "r²SCAN+rVV10 without spin–orbit coupling or phonons, as the bare bands' conductivity masses, averaged over each edge's carriers at 300 K", "program": "The DFT code and BoltzTraP2 26.3.1", "known_error": "We have no test on magnets, whose masses depend strongly on the functional."}, "notes": ["A carrier's mass is the harmonic mean over directions.", "The distance to the next band is the least at one k-point, among the states within 0.1 eV of the edge.", "The moments are held in their order, which a real crystal may have lost at 300 K. Another order, even of nearly the same energy, can halve or double a heavy mass.", "Values are capped at 50 mₑ. A heavier mass is only rough, and the interpolation's noise can make it far too light.", "Coordinates of k are in the reciprocal axes of the conventional cell.", "The remaining notes are on the crystal's structure and ground state.", "Without a U, the gap in r²SCAN+rVV10 of a compound with moments on an open d shell can be several times too narrow.", "r²SCAN+rVV10 can choose the wrong magnetic order, or give one to a crystal that really has none."], "values": {"electron_mass_mₑ": 1.1, "electron_masses_by_direction_mₑ": {"in the ab plane": 0.73, "along c": "over 50"}, "electron_density_of_states_mass_mₑ": 4.2, "effective_density_of_conduction_states_at_300_K_per_cm3": 2.2e+20, "conduction_bottom_at": "near k = (0.33, 0.33, 0.1)", "distance_to_the_next_conduction_band_of_its_spin_eV": 0.36, "hole_mass_mₑ": 2.3, "hole_masses_by_direction_mₑ": {"in the ab plane": 1.9, "along c": 3.9}, "hole_density_of_states_mass_mₑ": 7.3, "effective_density_of_valence_states_at_300_K_per_cm3": 5e+20, "valence_top_at": "near k = (0.31, −0.16, 0.21)", "distance_to_the_next_valence_band_of_its_spin_eV": 0.0}, "structure": {"cell": {"a": 6.354, "c": 20.071}, "sites": [["Mn", "6c", 0, 0, 0.1675], ["P", "6c", 0, 0, 0.4446], ["Se", "18f", -0.0009, 0.3351, 0.2512]], "relaxed_in": "r²SCAN+rVV10", "starting_structure": "a calculated one from the Materials Project"}, "ground_state": {"method": "r²SCAN+rVV10", "program": "dft", "energy_above_hull_meV_per_atom": 0, "magnetic_order": "antiferromagnetic"}, "notes_on_the_results": {"notes": ["Electrons, whose edge lies at a point near k = (0.33, 0.33, 0.1): 0.73 mₑ in the ab plane and 78 along c, with a harmonic mean of 1.08. Their density-of-states mass, with all bands and valleys, is 4.21 mₑ. At the edge's own wavevector, the next band of its spin lies 0.41 eV higher. Among the states within 0.1 eV of the edge, that vertical distance falls to about 0.36 eV."]}, "run_times": {"this_property": ["r²SCAN+rVV10 single point with band energies, 6 runs (10 atoms, 196 k-points, spin-polarised): from 19 s (bands at 2 k-points) to 1.9 min (bands at 320 k-points) on 16 vCPUs, summing to 6.7 min.", "BoltzTraP2, band interpolation and Boltzmann transport (10 atoms, 8 bands, 525 irreducible k-points): 5 s on 4 vCPUs (AMD EPYC).", "Together these used 1.8 vCPU-hours."]}}